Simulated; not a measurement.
{"formula": "BaFe2Nb2O9", "space_group": "Fmm2", "property": "relaxed structure and formation energy", "method": {"name": "r²SCAN+U (U = 2.5 eV on Fe)", "program": "dft", "known_error": "On oxides and halides with a U in our tests, it missed measured formation enthalpies by 0.03 eV per atom and volumes by 1% on average. Its competing phases and elements may have used any of our builds. Put on one zero, their energies agreed within 0.13 meV per atom in nine of ten, but about one magnetic run in fifty ended in another state."}, "notes": ["A learned potential took the relaxation's first steps, and DFT finished it. No distortion of lower symmetry was looked for, except any that an order of spins or orbitals brings, so the crystal may be unstable against one.", "The hull is built from a list of measured and predicted phases of these elements, in the same method. Most of those were relaxed by a learned potential and then loosely by DFT, which in a few left the potential's cell as it was.", "The energies of the metals with a U, and of O₂, F₂ and Cl₂, each have a shift that is fitted to measured formation enthalpies.", "A label such as O1 counts that element's sites, in the structure's order.", "The formation energy is relative to bcc Ba, Fe's fitted energy, bcc Nb and O₂'s fitted energy.", "Our list of phases has no other structure of this formula, so none was compared.", "The relaxed crystal is itself among the listed phases, one from the Materials Project.", "Its gap is called direct or indirect in the zone of the magnetic cell, which is twice as large as the crystal's primitive cell and folds its bands.", "In our tests on oxides, the gap in r²SCAN with a U missed measured ones by 0.5 eV on average, and was about as often too wide as too narrow.", "r²SCAN+U can choose the wrong magnetic order, or give one to a crystal that really has none."], "structure": {"cell": {"a": 5.538, "b": 26.069, "c": 5.547}, "sites": [["Ba", "4a", 0, 0, 0], ["Fe", "8c", 0, 0.2254, 0.494], ["Nb", "8c", 0, 0.084, 0.5062], ["O", "4a", 0, 0, 0.497], ["O", "8b", 0.25, 0.25, 0.244], ["O", "8c", 0, 0.1566, 0.4954], ["O", "16e", 0.2488, 0.0764, 0.2439]], "relaxed_in": "r²SCAN+U (U = 2.5 eV on Fe)", "before_relaxation": {"source": "a calculated one from the Alexandria database", "space_group": "Fmm2", "cell": {"a": 5.624, "b": 26.443, "c": 5.626}, "sites": [["Ba", "4a", 0, 0, 0], ["Fe", "8c", 0, 0.2251, 0.4917], ["Nb", "8c", 0, 0.0839, 0.5093], ["O", "4a", 0, 0, 0.4952], ["O", "8b", 0.25, 0.25, 0.2416], ["O", "8c", 0, 0.1566, 0.4936], ["O", "16e", 0.2476, 0.0763, 0.2401]]}}, "values": {"formation_energy_eV_per_atom": -2.571, "energy_above_hull_meV_per_atom": 107, "band_gap_eV": 1.71, "gap_is_direct": true, "least_direct_gap_eV": 1.71, "density_g_per_cm3": 4.8, "volume_Å3_per_atom": 14.3, "magnetic_order": "antiferromagnetic", "kind_of_order_is_decided_in_this_method": true, "net_moment_μB_per_formula_unit": 0.0, "dimensions_of_bonding": 3, "is_polar": false, "nearest_neighbours_Å": {"Fe–O": 1.79, "Nb–O": 1.89, "Ba–O": 2.76}, "neighbours": {"Ba": "12 O at 2.76 to 2.81 Å [BaO₁₂ cuboctahedron]", "Fe": "5 O (1 at 1.79 and 4 at 2.06 Å) [FeO₅ square pyramid]", "Nb": "6 O at 1.89 to 2.19 Å [NbO₆ octahedron, uneven bonds, angles 83 to 97°]", "O1": "2 Nb at 2.19 Å (177° apart) and 4 Ba (1 at 2.76, 2 at 2.77 and 1 at 2.79 Å)", "O2": "4 Fe at 2.06 Å", "O3": "1 Fe at 1.79 Å and 1 Nb at 1.89 Å (Fe–O–Nb 178°)", "O4": "2 Nb at 1.93 and 2.01 Å (168° apart) and 2 Ba at 2.77 and 2.81 Å"}, "shortest_distances_of_other_pairs_Å": {"Fe–Fe": 3.05, "Ba–Nb": 3.51, "Fe–Nb": 3.69, "Ba–Ba": 3.92, "Nb–Nb": 3.92}, "lowest_mixture_of_other_formulas": [{"formula": "BaNb2O6", "space_group": "P2_1/c", "share_of_atoms": 0.643, "formation_energy_eV_per_atom": -3.22, "structure_is_from": "the Materials Project"}, {"formula": "Fe2O3", "space_group": "R-3c", "share_of_atoms": 0.357, "formation_energy_eV_per_atom": -1.703, "structure_is_from": "the Materials Project"}], "energy_above_that_mixture_meV_per_atom": 107}, "notes_on_the_results": {"notes": ["The crystal's structure is within 0.1 Å of space group I4/mmm.", "Through its 12 O, Ba shares faces with 4 Ba and 8 Nb, and corners with 4 Ba. Through its 5 O, Fe shares edges with 4 Fe, and corners with 4 Fe (Fe–O–Fe 144°) and 1 Nb. Through its 6 O, Nb shares faces with 4 Ba, and corners with 1 Fe and 5 Nb (Nb–O–Nb 168 to 177°).", "Occupations of the d shells' natural orbitals, out of 1 for each spin, with U = 2.5 eV on Fe: Fe, majority 1.00, 0.99 × 4 and minority 0.23, 0.22, 0.18, 0.17, 0.05."]}, "run_times": {"relaxation_and_ground_state": ["The learned potential PET-OMat, first guess at the structure, which DFT may not use (14 atoms): 11 s on 4 vCPUs (AMD EPYC).", "r²SCAN+U single point, 15 runs: from 8 s (14 atoms, 25 k-points, light settings) to 29 s (28 atoms, 24 k-points, spin-polarised, light settings) on 4 vCPUs (AMD EPYC), summing to 4.8 min.", "r²SCAN+U single point, 3 runs (spin-polarised, light settings): from 16 s (28 atoms, 36 k-points) to 24 s (56 atoms, 10 k-points) on 16 vCPUs (AMD EPYC), summing to 62 s.", "r²SCAN+U relaxation, 6 runs (spin-polarised): from 20 s (14 atoms, 40 k-points, 9 steps) to 30 s (28 atoms, 100 k-points, 2 steps) on 16 vCPUs (AMD EPYC), summing to 2.6 min.", "r²SCAN+U single point with band energies, 2 runs (28 atoms, 100 k-points, spin-polarised): 32 s (bands at 8 k-points) and 44 s (bands at 45 k-points) on 16 vCPUs (AMD EPYC).", "Together these used 99 vCPU-minutes."]}}